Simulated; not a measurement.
{"material": "amorphous Ge₅₈Si₄₂ oxide", "family": "optical oxide films and glasses", "design": {"base": "Si", "second": "Ge", "second_percent": 58, "third": null, "third_percent": 0, "fourth": null, "fourth_percent": 0}, "nominal_atomic_percent": {"Ge": 19.33, "O": 66.67, "Si": 14.0}, "method": "One cell of this glass, which learned potentials quenched from the melt and DFT then relaxed. One cell's values scatter about the glass's. Springs kept the hot anions from pairing. So fast a quench leaves more disorder than a real glass has, and the composition may really crystallise or unmix. VASP then calculated the cells in r²SCAN+rVV10 at one k-point, without spin. A cell counts as relaxed if no force is over 0.15 eV/Å. A learned potential proposes how the ions follow a strain or a field, and directions in which it slides are pinned. That can leave one cell's modulus a fifth too high. The moduli are Voigt's averages, an upper bound. Neighbours are counted within 1.32 times the cation's usual distance to its three nearest anions, and their means are over the cations. The mean bond length averages each kind of bond's median. The formation energy is from the elements' crystals and molecules, whose runs had their own cutoff and k-meshes, with no correction. The electrons' responses are plain r²SCAN's. The spectrum is of independent electrons on a finer mesh, with the empty bands raised by HSE06's shift. Tauc's line is fitted where α is 30,000 to 200,000 per cm, and no gap is given where it ends well below the cells' lowest transitions. The index is at 633 nm, from ε∞ in a finite field, with that spectrum's dispersion.", "check_against_measurements": {"summary": "Against measurements on dense films and bulk glasses of oxides and oxynitrides, this method's mean error, and its root-mean-square error in a change, were: density 1% low and 5% (45 cases); Young's modulus 18% low and 21% (29 cases); index 1% high and 3% (34 cases); dielectric constant κ 3% low and 37% (76 cases); Tauc gap 13% low and 23% (31 cases, and 1 with no value). Over amorphous materials of all sorts, they were 1% high and 2% for 50 bond lengths, and 1% high and 13% for 53 coordination numbers. No formation energy or thermal conductivity was compared.", "properties": {"density": {"bar": "met", "least_change_taken_as_resolved": "12%"}, "Young's modulus": {"bar": "missed, with an error in a change of 21% (23% among films), against a bar of 11% and 64% for predicting no change", "least_change_taken_as_resolved": "26%"}, "refractive index": {"bar": "missed, with an error in a change of 4.1% among films, against a bar of 3.5% and 19% for predicting no change", "least_change_taken_as_resolved": "7%"}, "dielectric constant κ": {"bar": "missed, with an error in a change of 37% (45% among films), against a bar of 15% and 90% for predicting no change", "least_change_taken_as_resolved": "57%"}, "Tauc gap": {"bar": "missed, with an error in a change of 23%, against a bar of 9% and 39% for predicting no change", "least_change_taken_as_resolved": "26%"}, "mean bond length": {"bar": "missed, with an error in a change of 2.7% among films, against a bar of 2% and 22% for predicting no change", "least_change_taken_as_resolved": "4%"}, "mean coordination number": {"bar": "missed, with an error in a change of 13% (15% among films), against a bar of 10% and 69% for predicting no change", "least_change_taken_as_resolved": "17%"}}}, "atoms_in_the_cell": {"Ge": 19, "O": 66, "Si": 14}, "density_g_per_cm3": 3.009, "youngs_modulus_gpa": 48.924, "mean_coordination": 4.0, "mean_bond_length_angstrom": 1.695, "formation_energy_ev_per_atom": -2.233, "bulk_modulus_gpa": 29.583, "shear_modulus_gpa": 19.979, "failures": [], "structure_from_the_learned_potential": {"cubic_cell_side_angstrom": 11.682, "positions_angstrom": {"Ge": [[4.047, 4.063, 7.394], [3.334, 9.511, 4.956], [10.416, 3.401, 8.135], [6.472, 8.145, 0.848], [9.601, 3.861, 10.994], [1.673, 11.513, 10.088], [6.103, 11.373, 0.785], [11.268, 0.371, 7.815], [11.001, 6.69, 3.681], [9.403, 2.47, 4.169], [7.127, 0.039, 6.079], [4.582, 0.213, 9.751], [8.566, 7.263, 5.676], [3.62, 3.582, 10.702], [7.724, 3.054, 6.502], [6.607, 2.182, 10.821], [2.266, 6.079, 0.244], [3.657, 7.79, 2.343], [6.4, 5.672, 7.509]], "O": [[5.93, 1.301, 9.422], [0.175, 8.195, 3.858], [4.888, 11.089, 11.264], [0.996, 3.297, 2.015], [11.088, 10.721, 4.202], [5.404, 0.317, 2.258], [9.116, 5.139, 0.363], [2.762, 6.357, 1.905], [9.935, 6.364, 5.054], [10.475, 1.707, 8.65], [10.516, 8.714, 8.912], [0.538, 9.51, 0.686], [7.178, 0.976, 0.279], [10.959, 2.989, 0.041], [0.785, 11.118, 8.656], [6.317, 3.876, 7.226], [7.11, 6.351, 8.953], [3.567, 5.289, 11.078], [7.974, 8.152, 4.316], [9.248, 0.936, 3.394], [3.759, 3.412, 8.982], [6.287, 9.999, 3.708], [3.347, 3.362, 6.098], [11.23, 8.951, 6.274], [8.89, 10.093, 2.858], [8.823, 8.383, 6.998], [10.294, 6.757, 2.107], [5.135, 2.985, 11.428], [3.069, 9.127, 1.372], [10.279, 2.173, 5.645], [0.424, 0.233, 11.243], [3.443, 8.034, 4.043], [8.954, 3.949, 7.337], [1.687, 9.899, 5.268], [7.922, 7.294, 1.225], [7.262, 6.189, 6.094], [2.441, 10.051, 10.632], [4.65, 5.736, 7.562], [10.323, 3.575, 3.202], [2.079, 2.943, 11.331], [6.896, 9.839, 0.956], [4.254, 10.722, 8.522], [3.876, 10.925, 4.103], [8.285, 10.706, 5.255], [5.763, 8.498, 8.443], [10.379, 4.433, 9.528], [7.883, 3.138, 4.744], [8.076, 8.708, 9.878], [10.027, 10.156, 11.068], [1.936, 7.593, 11.17], [0.868, 2.921, 4.568], [5.996, 0.646, 4.879], [0.139, 3.633, 7.105], [5.909, 7.709, 10.935], [2.995, 0.962, 9.888], [0.639, 1.041, 6.561], [10.731, 11.446, 1.649], [9.992, 7.514, 11.254], [4.28, 9.214, 6.386], [5.357, 7.583, 2.045], [0.785, 5.163, 0.176], [7.741, 1.38, 6.978], [6.457, 10.614, 7.203], [8.077, 3.086, 10.482], [0.473, 5.389, 3.655], [9.993, 10.887, 7.481]], "Si": [[0.192, 2.47, 5.947], [10.146, 9.253, 7.424], [0.771, 3.546, 0.427], [9.658, 8.768, 10.291], [7.845, 9.719, 4.029], [5.168, 9.751, 7.616], [10.028, 11.229, 3.069], [9.35, 6.679, 0.813], [11.239, 10.748, 0.305], [6.739, 7.839, 9.549], [5.378, 11.352, 3.729], [0.195, 9.457, 4.876], [0.267, 3.813, 3.352], [2.0, 9.068, 0.143]]}}, "structure_relaxed_by_dft": {"cubic_cell_side_angstrom": 11.601, "positions_angstrom": {"Ge": [[3.979, 4.038, 7.267], [3.311, 9.434, 4.93], [10.338, 3.432, 8.062], [6.427, 8.077, 0.883], [9.538, 3.851, 10.9], [1.657, 11.449, 9.981], [6.078, 11.33, 0.784], [11.117, 0.378, 7.777], [10.967, 6.633, 3.703], [9.326, 2.5, 4.127], [7.132, 0.002, 6.085], [4.555, 0.22, 9.65], [8.507, 7.173, 5.654], [3.593, 3.544, 10.584], [7.65, 3.05, 6.458], [6.583, 2.166, 10.692], [2.22, 6.028, 0.205], [3.618, 7.696, 2.339], [6.311, 5.632, 7.464]], "O": [[5.923, 1.277, 9.29], [0.17, 8.173, 3.841], [4.806, 11.105, 11.222], [1.015, 3.277, 1.977], [11.03, 10.707, 4.182], [5.441, 0.369, 2.278], [9.032, 5.094, 0.382], [2.712, 6.277, 1.876], [9.907, 6.286, 5.08], [10.366, 1.74, 8.609], [10.441, 8.645, 8.872], [0.557, 9.495, 0.689], [7.182, 0.98, 0.244], [10.863, 2.929, 0.023], [0.703, 11.007, 8.603], [6.214, 3.829, 7.18], [7.051, 6.236, 8.932], [3.537, 5.254, 10.964], [7.983, 8.06, 4.262], [9.138, 0.955, 3.375], [3.756, 3.382, 8.868], [6.26, 9.908, 3.684], [3.216, 3.34, 5.998], [11.098, 8.927, 6.236], [8.858, 10.024, 2.81], [8.717, 8.289, 6.988], [10.268, 6.659, 2.128], [5.1, 2.937, 11.316], [3.089, 9.047, 1.342], [10.196, 2.196, 5.611], [0.436, 0.287, 11.153], [3.353, 7.943, 4.033], [8.862, 3.989, 7.285], [1.681, 9.842, 5.304], [7.896, 7.267, 1.272], [7.176, 6.121, 6.038], [2.443, 9.997, 10.526], [4.561, 5.729, 7.458], [10.271, 3.596, 3.165], [2.053, 2.904, 11.208], [6.842, 9.777, 0.929], [4.239, 10.613, 8.45], [3.839, 10.819, 4.019], [8.271, 10.595, 5.221], [5.726, 8.368, 8.392], [10.335, 4.468, 9.46], [7.798, 3.158, 4.698], [8.011, 8.612, 9.863], [9.949, 10.111, 11.011], [1.897, 7.552, 11.065], [0.876, 2.851, 4.513], [5.94, 0.594, 4.931], [0.162, 3.63, 7.048], [5.843, 7.606, 10.903], [2.966, 0.982, 9.723], [0.601, 1.006, 6.525], [10.676, 11.447, 1.64], [9.963, 7.459, 11.218], [4.344, 9.137, 6.296], [5.33, 7.505, 2.095], [0.734, 5.116, 0.134], [7.745, 1.377, 6.937], [6.506, 10.493, 7.236], [8.026, 3.096, 10.338], [0.542, 5.351, 3.686], [9.821, 10.821, 7.477]], "Si": [[0.207, 2.449, 5.906], [10.023, 9.191, 7.401], [0.751, 3.498, 0.394], [9.597, 8.705, 10.259], [7.821, 9.627, 3.982], [5.18, 9.646, 7.572], [9.962, 11.193, 3.047], [9.307, 6.623, 0.848], [11.17, 10.727, 0.303], [6.687, 7.73, 9.523], [5.355, 11.27, 3.723], [0.19, 9.433, 4.865], [0.306, 3.79, 3.324], [2.003, 9.022, 0.126]]}}, "run_times": ["melt and quench on the learned potential PET-MAD-S 1.6 (with VASP's single points, to correct its pressure), 6 runs (99 to 102 atoms): 6,990 to 15,015 s each on 4 vCPUs (AMD EPYC).", "r²SCAN+rVV10 relaxation in VASP, 6 runs (99 to 102 atoms): 698 to 1,632 s each on 16 vCPUs (AMD EPYC, Intel Xeon).", "r²SCAN response to a field in VASP, 4 runs (99 to 102 atoms): 1,025 to 2,752 s each on 16 vCPUs (AMD EPYC, Intel Xeon).", "r²SCAN response to a field in VASP (again, by damped steps, as the Born charges had missed their sum rule), 2 runs (99 atoms): 3,460 to 3,635 s each on 16 vCPUs (AMD EPYC).", "r²SCAN+rVV10 force constants in VASP, 4 runs (99 to 102 atoms): 1,392 to 1,603 s each on 16 vCPUs (AMD EPYC, Intel Xeon).", "r²SCAN+rVV10 elastic constants in VASP, 6 runs (99 to 102 atoms): 1,878 to 2,564 s each on 16 vCPUs (AMD EPYC, Intel Xeon).", "HSE06 levels in VASP, 4 runs (99 to 102 atoms): 258 to 309 s each on 16 vCPUs (AMD EPYC, Intel Xeon).", "r²SCAN optical spectrum in VASP, 4 runs (99 to 102 atoms): 527 to 1,019 s each on 16 vCPUs (Intel Xeon)."]}